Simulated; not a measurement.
{"material": "amorphous SiO₂/largely crystalline HfO₂ with an oxide layer of 50% Ba and 50% Sc", "family": "dipole layers between amorphous silica and largely crystalline hafnia", "design": {"dopant": "Sc", "codopant": "Ba", "share": 50}, "added_cations_1e14_per_cm2": {"Ba": 3.63, "Sc": 3.63}, "method": "Learned potentials made this structure. NEP89 quenched the two films, and PET-MAD relaxed them, and then, with every mass set to 25 u, melted the middle of the stack at 5000 K, held it at 3200 K for 4.5 ps, cooled it to 1400 K in 9 ps and then to 100 K, and relaxed it. r²SCAN at 500 eV (PAW, Γ point, dipole correction) then relaxed it for up to 12 steps, towards 0.12 eV/Å. Atoms tagged 0 stayed where the potentials put them, and those tagged 2 moved as one body. The undoped stacks' and crystalline oxides' values were calculated beforehand in the DFT code, with the same PAW files. A threshold shift is the vacuum step of a blank, which is the same stack with a layer of HfO₂, less this stack's.", "check_against_measurements": "This method missed its check: for six elements, differences between mean shifts were 0.32 V off, where 0.25 was allowed and predicting no change gives 0.44. That supports a large change's direction, and not its size. The other quantities are unchecked. No measured shift was compared for Ba. Measured with Sc alone, in other stacks: −0.05 V for a whole film of its oxide, with fixed charge taken out (Adachi et al., ECS Transactions 11(4), 157, 2007).", "limits": "There is no silicon channel, gate metal or fixed charge, and the layer was put at the interface by hand. The potentials have no explicit long-range electrostatics. PET-MAD's energies favour large dipoles more than r²SCAN's do, so it probably exaggerates differences between layers. The slab's free faces can set its gap. The melt's height is fixed by an assumed volume for each oxide, which the added thickness mostly repeats.", "note": "This is one small glass. Its step scatters from glass to glass by 0.6 to 1.2 V, depending on the layer, so only the mean of many is a prediction. A state's shares are as the DFT code divides it among the atoms, and another division would give other shares.", "zero_of_the_shifts": "The blank only adds HfO₂ to HfO₂, which should shift nothing, yet its vacuum step lies 0.26 ± 0.05 V from that of the stack with no layer, for an unknown cause. So the zero of these shifts is unsure by about that much, and those from the blank were mostly more negative than the measured ones.", "threshold_shift_of_all_cells_V": {"mean": -0.88, "standard_error": 0.081, "cells": 128, "mean_from_the_stack_with_no_layer": -0.615}, "r2SCAN": {"vacuum_step_hafnia_less_silica_eV": -0.243, "slab_gap_eV": 3.753, "highest_filled_state_shares": {"Si": 0.01, "O": 0.94, "Hf": 0.03, "Sc": 0.01, "Ba": 0.0}, "lowest_empty_state_shares": {"Si": 0.16, "O": 0.7, "Hf": 0.01, "Sc": 0.02, "Ba": 0.11}, "threshold_shift_V": -1.45, "largest_force_left_eV_per_angstrom": 0.096, "dopants": {"Ba": {"effective_coordination_number": 5.93, "oxygen_bond_angstrom": 2.727, "share_of_its_oxygens_on_Si": 0.58, "share_of_its_oxygens_on_Hf": 0.5}, "Sc": {"effective_coordination_number": 4.56, "oxygen_bond_angstrom": 2.072, "share_of_its_oxygens_on_Si": 0.33, "share_of_its_oxygens_on_Hf": 0.67}}, "Si_O_Si_bridges": 41, "oxygens_on_one_Si": 14, "O_O_bonds": 0}, "structure_from_the_learned_potentials": {"cell_angstrom": [10.5, 10.5, 29.0], "elements": "Si O O O O O Si O O O O O Si Si O Si O O O Si O O O Si O Si Si Si O O Si Si O Si Si Si O O O Si Si O Si O O Si O O O O O Si O Si O O O O Si O Si O Si O O O O O O O O O O O O O O O Hf Hf O O O O O Hf Hf Hf Hf O O O O O O O Hf O Hf Hf O Hf O Hf Hf O O O O O Hf O O O O O O Hf O O O Hf O O Hf Hf O Hf O O Hf O Hf Hf O Hf O O O O O O Hf Hf O Sc O Ba O O Sc O O O O Sc Ba Ba Sc O O Ba", "tags": "110111110011111110000100100001110110001000001000001010101010001011100111111222121221212111212211212222212221112112122112121111122212212211122211111111111111111111", "positions_angstrom": [[10.258, 1.141, 11.639], [1.882, 7.283, 12.895], [5.498, 1.942, 7.719], [5.756, 7.809, 11.659], [8.593, 0.976, 11.734], [3.692, 7.824, 9.862], [2.528, 6.77, 9.402], [8.948, 4.652, 13.924], [8.62, 5.064, 6.62], [3.021, 6.167, 7.926], [4.008, 1.758, 12.446], [7.981, 3.436, 10.882], [4.955, 8.594, 10.471], [7.452, 2.169, 11.805], [4.152, 5.975, 12.572], [2.888, 9.935, 16.901], [6.155, 5.323, 10.85], [2.45, 4.68, 5.717], [6.457, 4.384, 7.948], [3.416, 8.642, 6.18], [3.221, 0.674, 7.359], [8.222, 5.699, 9.203], [1.993, 8.897, 6.976], [6.089, 3.212, 6.897], [6.652, 6.048, 13.343], [8.752, 9.887, 7.242], [2.376, 6.126, 6.411], [6.188, 8.374, 7.731], [5.011, 3.895, 5.894], [3.822, 1.625, 9.818], [2.502, 5.874, 12.357], [4.626, 1.15, 11.145], [9.232, 0.253, 5.942], [7.746, 5.001, 10.604], [8.324, 5.946, 13.291], [0.744, 7.982, 7.503], [3.233, 3.182, 7.712], [9.786, 8.64, 7.414], [1.11, 7.56, 9.049], [7.53, 5.58, 7.735], [8.826, 3.444, 6.521], [0.48, 1.343, 7.56], [0.002, 1.269, 6.0], [3.533, 9.895, 5.15], [2.308, 5.803, 10.673], [3.462, 3.5, 6.113], [7.404, 2.807, 6.049], [4.726, 8.61, 7.114], [8.807, 0.345, 8.561], [3.287, 2.171, 5.206], [1.427, 0.198, 16.649], [3.953, 1.818, 8.261], [0.288, 10.082, 11.607], [2.821, 0.724, 5.753], [0.273, 1.944, 12.924], [9.991, 2.781, 5.593], [6.206, 1.496, 10.995], [9.069, 2.975, 8.063], [5.637, 6.221, 12.099], [6.768, 6.92, 7.313], [9.789, 1.638, 8.62], [0.836, 6.633, 6.573], [1.214, 8.028, 17.938], [7.237, 9.408, 7.068], [4.544, 10.003, 11.099], [10.405, 1.789, 10.112], [7.084, 2.517, 13.313], [3.229, 7.18, 5.499], [1.272, 0.677, 5.239], [8.583, 5.944, 11.636], [5.92, 4.398, 18.378], [6.144, 8.675, 9.329], [2.086, 4.522, 13.117], [9.137, 5.339, 20.16], [0.871, 3.835, 18.157], [9.967, 5.436, 23.801], [1.91, 5.442, 23.84], [7.478, 3.694, 22.032], [0.317, 1.002, 14.957], [0.762, 0.186, 23.421], [6.018, 0.097, 18.014], [10.005, 3.686, 21.843], [1.911, 8.936, 23.84], [8.428, 7.239, 18.369], [4.712, 5.448, 23.782], [9.907, 0.163, 19.699], [3.343, 8.941, 22.305], [9.956, 3.526, 19.499], [9.168, 8.01, 15.613], [3.469, 8.991, 20.18], [4.713, 1.947, 23.784], [0.977, 6.64, 18.735], [10.004, 7.188, 21.844], [4.753, 7.193, 21.823], [8.772, 1.915, 20.162], [6.611, 4.917, 15.874], [8.595, 5.444, 22.328], [2.755, 8.439, 17.652], [8.595, 1.944, 22.328], [0.763, 7.189, 23.422], [7.48, 7.196, 22.032], [6.003, 0.196, 23.415], [4.712, 8.945, 23.779], [1.928, 2.155, 17.678], [0.764, 3.688, 23.422], [2.224, 0.188, 22.022], [4.752, 3.691, 21.827], [3.617, 3.216, 17.933], [8.54, 3.577, 18.072], [3.851, 5.525, 20.136], [6.005, 3.695, 23.415], [8.975, 6.138, 16.146], [5.77, 7.338, 18.057], [7.152, 5.446, 23.845], [0.682, 1.602, 19.218], [2.227, 3.691, 22.025], [9.968, 8.944, 23.8], [7.312, 1.823, 18.202], [3.514, 1.924, 20.25], [1.914, 1.937, 23.84], [4.159, 2.764, 14.995], [6.005, 7.196, 23.412], [6.546, 2.353, 16.445], [7.491, 8.8, 16.253], [4.611, 7.439, 19.703], [7.206, 8.93, 18.368], [3.69, 5.457, 16.088], [3.344, 1.94, 22.308], [7.155, 1.947, 23.85], [7.476, 0.197, 22.034], [4.615, 3.631, 19.676], [7.152, 8.947, 23.846], [3.343, 5.443, 22.308], [4.726, 0.264, 19.652], [2.224, 7.191, 22.021], [8.594, 8.946, 22.326], [8.728, 8.946, 20.239], [5.971, 8.983, 19.997], [9.145, 1.877, 15.459], [4.751, 0.194, 21.827], [9.972, 1.938, 23.796], [10.003, 0.184, 21.841], [9.82, 7.197, 19.754], [4.872, 3.967, 16.432], [3.379, 0.492, 18.052], [2.663, 2.558, 13.717], [2.07, 0.415, 13.866], [5.612, 0.682, 14.793], [3.844, 9.638, 15.68], [0.473, 9.037, 18.999], [7.89, 3.317, 15.018], [0.498, 7.955, 16.504], [8.572, 0.163, 18.203], [8.839, 7.439, 13.648], [1.494, 2.579, 15.673], [7.593, 5.453, 17.553], [8.696, 8.684, 11.174], [1.038, 5.204, 15.82], [1.322, 9.265, 13.213], [5.982, 2.003, 19.691], [10.262, 9.567, 14.456], [5.085, 7.332, 15.488]]}, "structure_after_r2SCAN": {"cell_angstrom": [10.5, 10.5, 29.0], "elements": "Si O O O O O Si O O O O O Si Si O Si O O O Si O O O Si O Si Si Si O O Si Si O Si Si Si O O O Si Si O Si O O Si O O O O O Si O Si O O O O Si O Si O Si O O O O O O O O O O O O O O O Hf Hf O O O O O Hf Hf Hf Hf O O O O O O O Hf O Hf Hf O Hf O Hf Hf O O O O O Hf O O O O O O Hf O O O Hf O O Hf Hf O Hf O O Hf O Hf Hf O Hf O O O O O O Hf Hf O Sc O Ba O O Sc O O O O Sc Ba Ba Sc O O Ba", "tags": "110111110011111110000100100001110110001000001000001010101010001011100111111222121221212111212211212222212221112112122112121111122212212211122211111111111111111111", "positions_angstrom": [[10.124, 1.129, 11.599], [1.93, 7.316, 12.897], [5.498, 1.942, 7.719], [5.714, 7.813, 11.647], [8.461, 0.968, 11.625], [3.681, 7.889, 9.812], [2.537, 6.801, 9.391], [9.002, 4.666, 13.804], [8.62, 5.064, 6.62], [3.021, 6.167, 7.926], [3.936, 1.711, 12.431], [8.018, 3.462, 10.821], [4.954, 8.615, 10.456], [7.395, 2.23, 11.731], [4.182, 5.934, 12.553], [2.684, 10.108, 16.648], [6.192, 5.342, 10.818], [2.45, 4.68, 5.717], [6.457, 4.384, 7.948], [3.416, 8.642, 6.18], [3.221, 0.674, 7.359], [8.245, 5.728, 9.18], [1.993, 8.897, 6.976], [6.089, 3.212, 6.897], [6.718, 6.13, 13.288], [8.752, 9.887, 7.242], [2.376, 6.126, 6.411], [6.188, 8.374, 7.731], [5.011, 3.895, 5.894], [3.748, 1.608, 9.8], [2.521, 5.906, 12.334], [4.591, 1.182, 11.121], [9.232, 0.253, 5.942], [7.792, 5.032, 10.593], [8.394, 6.027, 13.281], [0.744, 7.982, 7.503], [3.233, 3.182, 7.712], [9.786, 8.64, 7.414], [1.108, 7.57, 9.045], [7.53, 5.58, 7.735], [8.826, 3.444, 6.521], [0.48, 1.343, 7.56], [0.002, 1.269, 6.0], [3.533, 9.895, 5.15], [2.345, 5.837, 10.654], [3.462, 3.5, 6.113], [7.404, 2.807, 6.049], [4.726, 8.61, 7.114], [8.807, 0.345, 8.561], [3.287, 2.171, 5.206], [1.202, 0.315, 16.479], [3.953, 1.818, 8.261], [0.169, 10.084, 11.6], [2.821, 0.724, 5.753], [0.029, 2.019, 12.857], [9.991, 2.781, 5.593], [6.119, 1.659, 10.9], [9.069, 2.975, 8.063], [5.664, 6.218, 12.074], [6.768, 6.92, 7.313], [9.789, 1.638, 8.62], [0.836, 6.633, 6.573], [1.055, 8.192, 17.713], [7.237, 9.408, 7.068], [4.618, 10.038, 11.069], [10.39, 1.787, 10.102], [7.024, 2.606, 13.229], [3.229, 7.18, 5.499], [1.272, 0.677, 5.239], [8.629, 5.982, 11.602], [5.697, 4.631, 18.157], [6.155, 8.662, 9.323], [2.033, 4.548, 13.021], [8.807, 5.617, 19.793], [0.65, 4.056, 17.903], [9.695, 5.687, 23.487], [1.638, 5.692, 23.526], [7.206, 3.944, 21.718], [0.06, 1.161, 14.829], [0.49, 0.437, 23.107], [5.828, 0.332, 17.72], [9.732, 3.936, 21.53], [1.639, 9.186, 23.526], [8.406, 7.626, 17.845], [4.439, 5.698, 23.468], [9.682, 0.373, 19.397], [3.07, 9.191, 21.992], [9.698, 3.774, 19.19], [8.957, 8.169, 15.538], [3.213, 9.244, 19.891], [4.441, 2.198, 23.47], [0.802, 6.855, 18.588], [9.732, 7.438, 21.53], [4.48, 7.443, 21.51], [8.511, 2.15, 19.834], [6.368, 5.107, 15.677], [8.323, 5.694, 22.014], [2.607, 8.612, 17.456], [8.322, 2.194, 22.014], [0.49, 7.439, 23.109], [7.208, 7.446, 21.719], [5.731, 0.446, 23.102], [4.439, 9.196, 23.466], [1.729, 2.355, 17.487], [0.491, 3.938, 23.109], [1.952, 0.438, 21.708], [4.48, 3.942, 21.514], [3.372, 3.472, 17.682], [8.308, 3.838, 17.759], [3.587, 5.777, 19.832], [5.732, 3.945, 23.101], [8.656, 6.251, 15.788], [5.665, 7.461, 17.832], [6.879, 5.696, 23.531], [0.427, 1.834, 18.966], [1.954, 3.942, 21.712], [9.695, 9.194, 23.486], [7.122, 2.047, 17.984], [3.232, 2.156, 19.923], [1.641, 2.188, 23.526], [3.993, 2.795, 14.881], [5.732, 7.446, 23.099], [6.346, 2.582, 16.247], [7.188, 9.018, 15.927], [4.335, 7.675, 19.387], [6.974, 9.163, 18.069], [3.477, 5.604, 15.776], [3.071, 2.191, 21.994], [6.882, 2.198, 23.536], [7.204, 0.448, 21.72], [4.366, 3.882, 19.397], [6.879, 9.197, 23.532], [3.07, 5.693, 21.994], [4.501, 0.508, 19.365], [1.951, 7.441, 21.707], [8.322, 9.197, 22.013], [8.456, 9.162, 19.919], [5.7, 9.219, 19.672], [8.948, 2.046, 15.461], [4.479, 0.444, 21.513], [9.699, 2.188, 23.483], [9.73, 0.434, 21.527], [9.584, 7.44, 19.445], [4.655, 4.128, 16.191], [3.226, 0.704, 17.732], [2.537, 2.571, 13.626], [1.826, 0.495, 13.749], [5.588, 0.735, 14.74], [3.603, 9.761, 15.412], [0.252, 9.247, 18.693], [7.76, 3.512, 14.949], [0.387, 8.007, 16.261], [8.366, 0.367, 17.909], [8.947, 7.537, 13.523], [1.313, 2.7, 15.495], [7.304, 5.729, 17.33], [8.661, 8.642, 11.069], [0.826, 5.326, 15.494], [1.146, 9.292, 13.272], [5.728, 2.226, 19.42], [10.002, 9.735, 14.409], [4.863, 7.477, 15.202]]}, "run_times": ["melt and quench of 2 cells with the learned potential PET-MAD, 64 runs (162 atoms): 1,989 to 7,762 s each on 4 vCPUs (AMD EPYC, Intel Xeon).", "r²SCAN relaxation, 128 runs (162 atoms): 109 to 644 s each on 16 vCPUs (AMD EPYC, Intel Xeon).", "HSE06 single point, 4 runs (162 atoms): 524 to 730 s each on 16 vCPUs (AMD EPYC)."]}